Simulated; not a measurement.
{"formula": "Zr2NiP1.5As0.5", "space_group": "P6_3/mmc", "property": "random alloy", "of": {"alloy": "Zr2Ni(P1-xAsx)2", "x": 0.25}, "method": {"name": "r²SCAN on a special quasirandom cell of 60 atoms, at 0 K and without the entropy of mixing", "program": "The DFT code, and icet 4.0 for the arrangement", "known_error": "We have no test on such alloys, and in our tests on eight alloys of two metals, the mixing energy missed the measured or fitted one by 17 meV per atom on average, and by 48 in Cu–Au."}, "notes": ["Neither end member was found to have moments, and the cell was calculated without spin.", "The distances are means over each shared site's 3 or 6 nearest atoms.", "As is spread evenly over 2 kinds of site, though real atoms may prefer one."], "values": {"mixing_energy_meV_per_atom": 3.1, "interaction_parameter_eV_per_shared_site": 0.041, "formation_energy_eV_per_atom": -1.347, "density_g_per_cm3": 6.58, "volume_Å3_per_atom": 16.42, "volume_above_vegards_law_percent": 0.0, "mean_nearest_neighbour_distances_Å": {"Zr–P": 2.61, "Zr–As": 2.68, "Ni–P": 2.17, "Ni–As": 2.26}}, "structure": {"cell": {"a": 3.792, "c": 13.18}, "sites": [["Zr", "4f", "1/3", "2/3", 0.6106], ["Ni", "2b", 0, 0, 0.25], [{"P": 0.75, "As": 0.25}, "2a", 0, 0, 0], [{"P": 0.75, "As": 0.25}, "2c", "1/3", "2/3", 0.25]], "relaxed_in": "r²SCAN", "starting_structure": "one between the relaxed Zr2NiP2 and Zr2NiAs2, both begun in the structure of Zr2NiP2, which is a calculated one from the Materials Project"}, "ground_state": {"method": "r²SCAN", "program": "dft", "energy_above_hull_meV_per_atom": 5}, "notes_on_the_results": {"notes": ["The mixing energy takes the end members on the cell's own k-points, and would be 3.2 meV per atom with them on their usual meshes. In our tests on small cells of metals, the k-points left errors of up to 4 meV per atom in the mixing energy.", "The structure is the supercell's average, in Zr2NiP2's symmetry, and the atoms lie up to 0.11 Å from its sites. A learned potential took the relaxation's first steps, and DFT finished it.", "The formation energy is relative to ω-Zr (lower in r²SCAN than its usual form), ferromagnetic fcc Ni, black P (measured enthalpies usually start from red P or else from white P, which lies higher) and black As (not its usual form)."]}, "run_times": {"this_property": ["r²SCAN single point, 5 runs (10 atoms): from 7 s (300 k-points, light settings) to 12 s (676 k-points) on 4 vCPUs (AMD EPYC), summing to 48 s.", "r²SCAN relaxation (10 atoms, 300 k-points, 5 steps): 14 s on 4 vCPUs (AMD EPYC).", "r²SCAN single point with band energies (10 atoms, 363 k-points, bands at 124 k-points): 6 s on 16 vCPUs (AMD EPYC).", "The learned potential PET-OMat, first guess at the structure, which DFT may not use (10 atoms): 10 s on 4 vCPUs (AMD EPYC).", "r²SCAN single point, 7 runs (10 atoms): from 7 s (243 k-points, light settings) to 69 s (600 k-points) on 4 vCPUs (AMD EPYC), summing to 2.9 min.", "r²SCAN single point (60 atoms, 100 k-points): 2.7 min on 16 vCPUs (AMD EPYC).", "r²SCAN relaxation, 2 runs: 6 s (10 atoms, 300 k-points, 5 steps) and 3.2 min (60 atoms, 60 k-points, 4 steps) on 16 vCPUs (AMD EPYC).", "r²SCAN single point with band energies, 2 runs (10 atoms, 300 k-points): 9 s (bands at 123 k-points) and 12 s (bands at 360 k-points) on 16 vCPUs (AMD EPYC).", "r²SCAN single point with band energies, 2 runs (10 atoms, 300 k-points): 10 s (bands at 12 k-points) and 15 s (bands at 34 k-points) on 4 vCPUs (AMD EPYC).", "The learned potential PET-MAD, relaxations of the shaken end members, with the choice of their supercell, 2 runs: 54 s (60 atoms) and 58 s (120 atoms) on 4 vCPUs (AMD EPYC).", "HSE06 single point with band energies, 2 runs (10 atoms, 98 k-points, bands at 5 k-points): 27 to 33 s each on 16 vCPUs (AMD EPYC).", "icet and the learned potential PET-MAD, search for a special quasirandom structure, and its relaxation to start DFT from (60 atoms): 40 s on 4 vCPUs (AMD EPYC).", "Together these used 2.5 vCPU-hours.", "Its runs, timed or not, include those on its pure end members."]}}